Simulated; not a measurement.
{"formula": "SrNiF6", "space_group": "R-3m", "property": "point defect", "of": {"defect": "Li on Sr's site"}, "method": {"name": "DD-RSH-CAM supercell at one k-point, with the atoms held where r²SCAN left them after a search in PBEsol, and corrected for its size", "program": "VASP 6.6.1, with our DFT code for the band gap and the permittivities, and pydefect 0.10.1 for the correction", "known_error": "Four deep acceptors' levels were 0.4 to 1.2 eV deeper than measured."}, "notes": ["Charges from +1 to −1 were calculated, in a supercell of 72 atoms whose images lie 9.7 Å apart. There, at one mean-value k-point, away from Γ, VASP relaxed nine defect structures with PBEsol, and then, with r²SCAN, the best at each charge that the defect held. A relaxation stops, often at its first step in the second functional, once it is predicted to gain under 4 meV more in the first or 8 meV in the second, and that gain is counted. One that runs out of steps may have up to 50 meV left. The size correction (after Kumagai and Oba) uses a static permittivity of 7.5 to 10.2 by axis.", "Only the nearest neighbours are listed, so longer bonds may be left out. The host's Ni may turn high-spin beside a defect, which wasn't sought, so lower states may have been missed.", "The remaining notes are on the crystal's structure and ground state.", "The gap of a halide in r²SCAN is typically 25 to 35% too narrow, by our tests."], "caution": "Some of these results are doubtful; see the notes after them.", "structure": {"cell": {"a": 7.106, "c": 6.625}, "sites": [["Sr", "3a", 0, 0, 0], ["Ni", "3b", 0, 0, 0.5], ["F", "18h", 0.115, 0.885, 0.6614]], "relaxed_in": "r²SCAN", "starting_structure": "a measured one from the Crystallography Open Database"}, "values": {"host_band_gap_eV": 7.35, "stable_charges": [0, -1], "transition_levels": [{"charges": "0/-1", "above_valence_band_eV": 2.23, "below_conduction_band_eV": 5.12}]}, "ground_state": {"method": "r²SCAN", "program": "our DFT code", "energy_above_hull_meV_per_atom": 0, "magnetic_order": "none"}, "notes_on_the_results": {"notes": ["VASP then ran DD-RSH-CAM on two of the defect's structures and on the perfect cell, with the atoms held. Those are the states that were stable in r²SCAN or might become so, and the hybrid hasn't tested any other charge. The valence-band top is the perfect cell's highest level, moved by r²SCAN's step from its k-point to the true top, and the gap of 7.3 eV is DD-RSH-CAM's by our DFT code. DD-RSH-CAM's share of exact exchange falls from 100% at short range to 33% at long range, which is the inverse of the crystal's electronic permittivity, and is half way between at 0.3 Å. Where a band edge is made of d levels whose shell isn't full, DD-RSH-CAM's gap can be far too wide: by 1 to 3 eV in the monoxides from MnO to NiO (Liu et al., 2020, J. Phys.: Condens. Matter 32, 015502). In our tests it is 0.7 eV too wide in TiO₂, whose shell is empty, and in LiCoO₂, whose cobalt has no moment, it is 6.5 eV where HSE06 gives 4.2.", "As the Fermi level rises through the gap, the defect's charge goes from 0 to −1. (0/−1) lies 2.23 eV above the valence-band top and 5.12 eV below the conduction-band bottom. No positive state was found to be stable in the gap.", "Counting from the valence-band top, the study from r²SCAN's energies, in HSE06's gap of 3.9 eV, has (0/−1) at 0.26 eV. That puts (0/−1) 3.68 eV below HSE06's conduction-band bottom.", "At a charge of −1, it has 6 F at 1.90 to 2.81 Å, where Sr had 12 F at 2.65 to 2.69 Å (of which 6 F are now 2.89 to 3.64 Å away), and lies 1.0 Å off the site. At a charge of 0, with one unpaired electron and 72% of the atoms' spin on one F, it has 6 F at 1.90 to 2.82 Å, where Sr had 12 F at 2.65 to 2.69 Å (of which 6 F are now 2.91 to 3.64 Å away), and lies 1.0 Å off the site.", "At a charge of 0, DD-RSH-CAM leaves a force of 5.8 eV/Å, net of any in the perfect cell, on an atom, so that state might gain up to some tenths of an eV by relaxing.", "This method has missed carriers that trap themselves on low-spin Co in its oxides, so it may miss one on Ni here, and a level near a band edge may in truth be deeper. Not every starting structure settled in the search for a distortion that traps a hole at a charge of −1, so a lower state at a charge of 0 may have been missed.", "The remaining notes are on the crystal's structure and ground state.", "An estimate puts this formula's other structure higher. It rests on a stored DFT result in our DFT code's r²SCAN."]}, "run_times": {"this_property": ["Our DFT code, r²SCAN DFPT permittivity and Born charges with their ground state (8 atoms, 160 k-points, further k-points of its own for the field's response): 22 s on 4 vCPUs (AMD EPYC).", "Our DFT code, RPA@r²SCAN dielectric matrix at one q-point with its ground state (8 atoms, 2×2×2 k-mesh, 867 empty bands, 150 eV screening cutoff): 10 s on 4 vCPUs (AMD EPYC).", "Our DFT code, DD-RSH-CAM single point (8 atoms, 5×5×5 k-mesh): 23 s on 16 vCPUs (AMD EPYC).", "Our DFT code, DD-RSH-CAM's screened stand-in single point with band energies (8 atoms, 5×5×5 k-mesh, bands at 3 k-points): 36 s on 16 vCPUs (AMD EPYC).", "Our DFT code, r²SCAN single point (8 atoms, 100 k-points): 7 s on 4 vCPUs (AMD EPYC).", "Our DFT code, HSE06 single point with band energies (8 atoms, 5×5×5 k-mesh, bands at 3 k-points): 30 s on 16 vCPUs (AMD EPYC).", "Our DFT code, r²SCAN single point with band energies (8 atoms, 176 k-points, bands at 4 k-points): 6 s on 4 vCPUs (AMD EPYC).", "Our DFT code, r²SCAN DFPT Γ-point phonons, permittivity and Born charges with their ground state (8 atoms, 160 k-points, further k-points of its own for the field's response): 22 s on 16 vCPUs (AMD EPYC).", "pydefect, finite-size charge corrections, 20 runs: 2 to 5 s each on 4 vCPUs (AMD EPYC), summing to 64 s.", "Its runs, timed or not, include those on the perfect crystal, and the semilocal search for the defect's structures."]}}